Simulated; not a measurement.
{"formula": "Cs2CdU3O12", "space_group": "R-3m", "property": "band gap", "method": {"name": "HSE06, without phonons or spin–orbit coupling", "program": "dft", "known_error": "In our tests HSE06 and r²SCAN disagreed on which magnets are half-metals, as on Co₂MnSi and Co₂FeSi, and we have no test of one spin's gap against measurement."}, "notes": ["HSE06 exaggerates a metal's splitting of the spins, and can make a half-metal of one that really has no such gap, or no moments.", "The calculation keeps the crystal's symmetry, so it could miss a gap that needs orbitals or charges to order, or atoms to pair.", "The remaining notes are on the crystal's structure and ground state.", "Without a U, r²SCAN can turn an insulating oxide or halide with moments into a metal.", "r²SCAN can give a metal moments that are too large, or that the real one lacks, and can choose the wrong order."], "caution": "The crystal's structure or ground state is in some doubt; see the notes after the results.", "values": {"band_gap_eV": 0.0, "gap_of_one_spin_eV": 4.03, "sizes_of_the_largest_moments_within_atomic_spheres_μB": {"O": 0.17}}, "structure": {"cell": {"a": 8.074, "c": 18.248}, "sites": [["Cs", "6c", 0, 0, 0.3795], ["Cd", "3a", 0, 0, 0], ["U", "9d", 0.5, 0, 0.5], ["O", "18h", 0.1272, 0.8728, 0.1839], ["O", "18h", 0.1386, 0.8614, 0.9355]], "relaxed_in": "r²SCAN", "starting_structure": "a calculated one from the Alexandria database"}, "ground_state": {"method": "r²SCAN", "program": "dft", "energy_above_hull_meV_per_atom": 111, "band_gap_eV": 0.0, "band_gap_with_spin_orbit_eV": 0.0, "magnetic_order": "ferromagnetic", "kind_of_order_is_decided_in_this_method": false}, "notes_on_the_results": {"notes": ["It is a half-metal in HSE06: the majority spin has a gap of 4.03 eV, with the Fermi level about 0.4 eV above the gap's lower edge.", "In r²SCAN it isn't a half-metal.", "The remaining notes are on the crystal's structure and ground state.", "The magnetic order is undecided, since the lowest states are too close to rank with confidence.", "The ground state's Fermi level lies about 0.5 eV below a gap of about 1.8 eV, with 2 holes between them for every 18 atoms.", "The moments vanish in a run with spin–orbit coupling, so the magnetic order that is given may exist only without it."]}, "run_times": {"this_property": ["HSE06 single point with band energies (18 atoms, 50 k-points, bands at 7 k-points, spin-polarised): 7.3 min on 16 vCPUs (AMD EPYC).", "PBEsol+U single point, 2 runs (18 atoms, 2×2×2 k-mesh, spin-polarised): 10 s each on 4 vCPUs (AMD EPYC).", "HSE06 single point (18 atoms, 50 k-points, spin-polarised): 1.7 min on 16 vCPUs (AMD EPYC).", "Together these used 2.4 vCPU-hours."]}}